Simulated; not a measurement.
{"formula": "CsK3In2Cl6", "space_group": "C2/m", "property": "Bader charges", "method": {"name": "r²SCAN+rVV10, with Bader's analysis of the density", "program": "our DFT code", "known_error": "In our tests on over 100 crystals, our DFT code's and VASP's mean charges of an element differed by 0.01 e in the median, and by about 0.3 e at most, in perchlorates, where our DFT code's match a calculation with all the electrons."}, "notes": ["A Bader charge is not an oxidation state: in a salt it's usually smaller, and in an alloy it also counts how the atoms share the space.", "Our own script averages the atoms' charges, and gives any maximum of the density on a bond between two like atoms of a non-metal or metalloid to those atoms.", "The remaining notes are on the crystal's structure and ground state.", "The gap of a halide in r²SCAN+rVV10 is typically 25 to 35% too narrow, by our tests."], "structure": {"cell": {"a": 20.01, "b": 4.461, "c": 9.13, "beta": 105.53}, "sites": [["Cs", "2a", 0, 0, 0], ["K", "2c", 0, 0, 0.5], ["K", "4i", 0.3324, 0, 0.1716], ["In", "4i", 0.3296, 0, 0.6727], ["Cl", "4i", 0.1748, 0, 0.5871], ["Cl", "4i", 0.1754, 0, 0.0784], ["Cl", "4i", 0.4909, 0, 0.2699]], "relaxed_in": "r²SCAN+rVV10", "starting_structure": "a calculated one from the Alexandria database"}, "values": {"mean_charges_e": {"Cs": 0.84, "K": 0.85, "In": 0.77, "Cl": -0.82}, "mean_basin_volumes_Å3": {"Cs": 37.6, "K": 21.5, "In": 32.8, "Cl": 37.3}}, "ground_state": {"method": "r²SCAN+rVV10", "program": "our DFT code", "energy_above_hull_meV_per_atom": 78, "magnetic_order": "none"}, "run_times": {"this_property": ["Our DFT code, r²SCAN+rVV10 single point with Bader charges (12 atoms, 96 k-points): 22 s on 16 vCPUs (Intel Xeon)."]}}